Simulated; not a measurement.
{"material": "amorphous P₂O₅ on Si₃Ge", "family": "amorphous insulators on silicon, germanium and other cubic channels", "design": {"channel": "Si3Ge", "host": "P", "guest": null, "share": 0.4, "nitrogen": 0}, "what": "one periodic stack of amorphous P₂O₅ and Si₃Ge(001), with two interfaces", "formula": "Ge24O106P36Si64", "method": "A stack is periodic, with two abrupt interfaces on Si₃Ge(001), and has no native oxide, interlayer, hydrogen or fixed charge. The insulator has just enough extra anions to take the electrons of the faces' cut bonds. The channel is an unstrained, ordered cell of eight atoms, and not a random alloy. The insulator was melted and quenched between the faces by the learned potential PET-MAD, with every mass set to 25 u, under restraints that keep the channel whole, its back bonds free of anions, the anions apart and the film unpolarised. Then r²SCAN relaxed it for up to about eight steps at one k-point, with the channel's inner planes held, and lined up the two sides by the potentials at their atoms. The insulator's edges are medians over 6 cells of the glass alone, which PET-MAD quenched and r²SCAN relaxed. They are from PBE0 with 1/ε∞ of exact exchange, in one snapshot of PET-MAD's zero-point and 300 K vibrations. The channel's edges are HSE06's at r²SCAN's lattice, with the valence edge raised as spin–orbit coupling raises r²SCAN's. The code is our DFT code, but for the channel's lattice and spin–orbit shift and the glass's ε∞, which are VASP's.", "check_against_measurements": {"summary": "This method failed its check, against internal photoemission from one group on 12 channels and photoemission from seven groups on silicon. Between channels, a change in the insulator's conduction edge over the channel's valence edge was 0.68 eV off (root mean square), where 0.5 was allowed and predicting no change gives 0.70. A change of insulator was 0.69 eV off for electrons, against 0.64, and 0.87 for holes, against 0.92. Without silica, both were about twice as far off as predicting no change. Against internal photoemission, the conduction edges of insulators other than silica lay 0.5 eV too low on silicon, on average, and 0.5 eV too high on germanium. Barriers for holes were 0.7 eV too high on average, and Al₂O₃'s and HfO₂'s on silicon 0.9 to 2.3 eV too high. Nine of the alloy channels weren't compared, SiGe among them. The channel's gap, which the barrier for electrons subtracts, is unchecked, as are the density, the permittivity and the bonds.", "properties": {}}, "caveats": ["The potential feels no long-range field, and it sets where the ions near the interface end up, and so the interface's dipole. Melting eight pairs again in r²SCAN moved their mean barriers by up to 0.7 eV, and the standard errors leave that out.", "A stack has a gap if r²SCAN gives it over 0.3 eV at its one k-point. The others are averaged in, and the mean is unsound if they are the majority.", "By our own rule, a cell is partly crystallised if its cations' strongest Bragg peak is over half a perfect crystal's. Glassy ones have 0.15 to 0.4 of it, and some lie between.", "The hybrid's gaps of these glasses can miss those of real films by about 2 eV either way. Silica's is 9.9 eV against a measured 8.9 (Afanas'ev and Stesmans, 2000)."], "this_stack": {"electron_barrier_ev": null, "hole_barrier_ev": null, "r2scan_gap_at_one_k_point_ev": 0.008}, "mean_of_all_stacks": {"electron_barrier_ev": null, "hole_barrier_ev": null, "percent_with_a_gap": 40.0}, "partly_crystallised": false, "strongest_bragg_peak_of_the_cations": 0.247, "mean_atom_of_the_channel_faces": {"bonds_to_insulator_anions": 2.188, "bonds_to_insulator_cations": 0.0, "bonds_along_the_face": 0.0, "share_with_under_four_bonds": 0.0}, "largest_force_left_ev_angstrom": 0.144, "quench_ps": 14.4, "structure_from_learned_potential": {"lattice_angstrom": [[10.99, 0.0, 0.0], [0.0, 10.99, 0.0], [0.0, 0.0, 37.644]], "sites_fractional": [["Si", 0.0454, 0.0402, 0.3659], ["Si", 0.2293, 0.2691, 0.3714], ["Si", 0.9781, 0.4799, 0.3651], ["Si", 0.2784, 0.7763, 0.3663], ["Si", 0.469, 0.9941, 0.3621], ["Si", 0.7833, 0.2695, 0.3655], ["Si", 0.4674, 0.4467, 0.3667], ["Si", 0.7336, 0.761, 0.3711], ["Ge", 0.1188, 0.3763, 0.327], ["Si", 0.3633, 0.1385, 0.3281], ["Ge", 0.1274, 0.8753, 0.3309], ["Si", 0.3799, 0.6189, 0.3328], ["Ge", 0.6245, 0.3635, 0.3302], ["Si", 0.8902, 0.1303, 0.3292], ["Ge", 0.6181, 0.8778, 0.3296], ["Si", 0.8702, 0.6353, 0.3343], ["Si", 0.0011, 0.2508, 0.2902], ["Ge", 0.2514, 0.0013, 0.2918], ["Si", 0.9977, 0.7498, 0.2946], ["Ge", 0.2516, 0.5047, 0.2929], ["Si", 0.499, 0.2458, 0.2917], ["Ge", 0.754, 0.0029, 0.2939], ["Si", 0.4985, 0.7454, 0.2932], ["Ge", 0.7494, 0.5043, 0.2945], ["Si", 0.1236, 0.1264, 0.2555], ["Si", 0.3764, 0.3736, 0.2555], ["Si", 0.1236, 0.6264, 0.2555], ["Si", 0.3764, 0.8736, 0.2555], ["Si", 0.6236, 0.1264, 0.2555], ["Si", 0.8764, 0.3736, 0.2555], ["Si", 0.6236, 0.6264, 0.2555], ["Si", 0.8764, 0.8736, 0.2555], ["Si", 0.9986, 0.0014, 0.2198], ["Si", 0.2514, 0.2486, 0.2198], ["Si", 0.9986, 0.5014, 0.2198], ["Si", 0.2514, 0.7486, 0.2198], ["Si", 0.4986, 0.0014, 0.2198], ["Si", 0.7514, 0.2486, 0.2198], ["Si", 0.4986, 0.5014, 0.2198], ["Si", 0.7514, 0.7486, 0.2198], ["Ge", 0.1236, 0.3736, 0.1833], ["Si", 0.3764, 0.1264, 0.1833], ["Ge", 0.1236, 0.8736, 0.1833], ["Si", 0.3764, 0.6264, 0.1833], ["Ge", 0.6236, 0.3736, 0.1833], ["Si", 0.8764, 0.1264, 0.1833], ["Ge", 0.6236, 0.8736, 0.1833], ["Si", 0.8764, 0.6264, 0.1833], ["Si", 0.9986, 0.2486, 0.146], ["Ge", 0.2514, 0.0014, 0.146], ["Si", 0.9986, 0.7486, 0.146], ["Ge", 0.2514, 0.5014, 0.146], ["Si", 0.4986, 0.2486, 0.146], ["Ge", 0.7514, 0.0014, 0.146], ["Si", 0.4986, 0.7486, 0.146], ["Ge", 0.7514, 0.5014, 0.146], ["Si", 0.1236, 0.1264, 0.1095], ["Si", 0.3764, 0.3736, 0.1095], ["Si", 0.1236, 0.6264, 0.1095], ["Si", 0.3764, 0.8736, 0.1095], ["Si", 0.6236, 0.1264, 0.1095], ["Si", 0.8764, 0.3736, 0.1095], ["Si", 0.6236, 0.6264, 0.1095], ["Si", 0.8764, 0.8736, 0.1095], ["Si", 0.0041, 0.9974, 0.0732], ["Si", 0.2496, 0.2477, 0.0718], ["Si", 0.0052, 0.5001, 0.0722], ["Si", 0.2506, 0.7483, 0.075], ["Si", 0.4981, 0.0057, 0.0736], ["Si", 0.7546, 0.2429, 0.0746], ["Si", 0.5025, 0.4984, 0.0761], ["Si", 0.7559, 0.7429, 0.0751], ["Ge", 0.1166, 0.3659, 0.0336], ["Si", 0.3776, 0.1278, 0.0343], ["Ge", 0.1071, 0.8474, 0.0376], ["Si", 0.3843, 0.6259, 0.0417], ["Ge", 0.6148, 0.3607, 0.0417], ["Si", 0.8895, 0.1343, 0.0375], ["Ge", 0.6272, 0.8693, 0.0425], ["Si", 0.8846, 0.6306, 0.0363], ["Si", 0.9833, 0.2602, 0.992], ["Ge", 0.2684, 0.9582, 0.0067], ["Si", 0.9118, 0.7576, 0.986], ["Ge", 0.2729, 0.4886, 0.0057], ["Si", 0.4803, 0.2801, 0.998], ["Ge", 0.7625, 0.9921, 0.008], ["Si", 0.4898, 0.765, 0.0058], ["Ge", 0.7658, 0.4692, 0.0097], ["O", 0.3624, 0.8296, 0.8434], ["P", 0.4683, 0.1565, 0.5422], ["O", 0.5609, 0.2401, 0.9632], ["O", 0.0805, 0.121, 0.8633], ["P", 0.3035, 0.6598, 0.4354], ["O", 0.8832, 0.899, 0.991], ["P", 0.277, 0.3539, 0.844], ["O", 0.1977, 0.8823, 0.7366], ["O", 0.147, 0.0133, 0.8015], ["P", 0.3909, 0.1951, 0.4854], ["O", 0.8574, 0.3423, 0.0012], ["P", 0.1414, 0.4501, 0.4278], ["O", 0.9847, 0.8799, 0.7137], ["O", 0.893, 0.0538, 0.741], ["O", 0.9796, 0.9924, 0.4018], ["O", 0.5362, 0.479, 0.4043], ["P", 0.5354, 0.0187, 0.4393], ["O", 0.4783, 0.9556, 0.6015], ["O", 0.5599, 0.7078, 0.9707], ["P", 0.7337, 0.7462, 0.7196], ["O", 0.946, 0.92, 0.8298], ["P", 0.1986, 0.1282, 0.8798], ["O", 0.2182, 0.6102, 0.9748], ["O", 0.4383, 0.6703, 0.4191], ["O", 0.269, 0.5236, 0.4239], ["P", 0.1051, 0.4034, 0.7402], ["P", 0.7389, 0.1985, 0.4426], ["P", 0.5545, 0.0268, 0.6321], ["O", 0.8722, 0.2329, 0.889], ["O", 0.2826, 0.7067, 0.779], ["O", 0.5564, 0.0405, 0.5424], ["O", 0.4846, 0.0601, 0.9279], ["O", 0.2888, 0.2349, 0.8679], ["O", 0.7106, 0.6432, 0.8049], ["O", 0.4308, 0.1026, 0.4556], ["P", 0.4765, 0.748, 0.8433], ["O", 0.8752, 0.9222, 0.4555], ["O", 0.7773, 0.4329, 0.7942], ["O", 0.4371, 0.7973, 0.6946], ["O", 0.5986, 0.9162, 0.6573], ["O", 0.032, 0.7363, 0.9594], ["P", 0.1502, 0.4441, 0.907], ["O", 0.7078, 0.1391, 0.921], ["O", 0.2701, 0.8024, 0.9051], ["O", 0.791, 0.7069, 0.9641], ["O", 0.8417, 0.0418, 0.5118], ["O", 0.5014, 0.4636, 0.9004], ["P", 0.5909, 0.1115, 0.9451], ["O", 0.8574, 0.263, 0.7607], ["O", 0.7984, 0.7751, 0.8724], ["O", 0.0527, 0.0528, 0.4777], ["O", 0.1021, 0.1552, 0.9828], ["P", 0.0803, 0.9117, 0.8162], ["O", 0.6589, 0.7237, 0.6849], ["O", 0.2851, 0.0119, 0.8736], ["O", 0.2162, 0.3452, 0.8103], ["O", 0.6332, 0.7518, 0.7506], ["O", 0.1534, 0.1353, 0.376], ["P", 0.9159, 0.8768, 0.4187], ["P", 0.5359, 0.7891, 0.6682], ["O", 0.6651, 0.0399, 0.6039], ["P", 0.8749, 0.9697, 0.707], ["O", 0.4416, 0.6143, 0.8515], ["P", 0.1132, 0.8235, 0.7053], ["O", 0.0899, 0.4474, 0.4629], ["O", 0.5282, 0.5519, 0.7717], ["O", 0.1511, 0.8181, 0.6689], ["O", 0.22, 0.9811, 0.9621], ["P", 0.5015, 0.4818, 0.8624], ["O", 0.6598, 0.2262, 0.8589], ["O", 0.3912, 0.3919, 0.9885], ["O", 0.6573, 0.0792, 0.4511], ["O", 0.8192, 0.4313, 0.9213], ["O", 0.6181, 0.5957, 0.4586], ["O", 0.6887, 0.3106, 0.4565], ["O", 0.5196, 0.7578, 0.8047], ["O", 0.863, 0.028, 0.673], ["O", 0.6484, 0.0425, 0.977], ["O", 0.764, 0.8869, 0.7194], ["O", 0.6444, 0.6712, 0.3939], ["O", 0.0728, 0.7987, 0.7895], ["O", 0.1716, 0.3276, 0.4088], ["O", 0.6739, 0.5156, 0.9698], ["P", 0.7486, 0.166, 0.8813], ["O", 0.9539, 0.3139, 0.8222], ["P", 0.18, 0.7647, 0.7619], ["O", 0.1399, 0.8502, 0.8511], ["O", 0.3503, 0.1137, 0.5195], ["P", 0.567, 0.6031, 0.4235], ["O", 0.1126, 0.5815, 0.9159], ["O", 0.7409, 0.1931, 0.4001], ["O", 0.8473, 0.0996, 0.8035], ["O", 0.0109, 0.0154, 0.9338], ["O", 0.9627, 0.2697, 0.9477], ["O", 0.2349, 0.7365, 0.4061], ["O", 0.2872, 0.6921, 0.4721], ["P", 0.8171, 0.9852, 0.8273], ["O", 0.0594, 0.5207, 0.3991], ["P", 0.6716, 0.6429, 0.9542], ["O", 0.375, 0.8862, 0.3731], ["O", 0.8011, 0.0406, 0.8661], ["P", 0.0903, 0.6066, 0.9575], ["O", 0.2234, 0.455, 0.871], ["O", 0.8745, 0.3803, 0.3772], ["O", 0.6218, 0.4756, 0.8409], ["O", 0.6729, 0.1185, 0.7568], ["O", 0.0071, 0.5173, 0.9741], ["O", 0.9855, 0.4455, 0.766], ["O", 0.3891, 0.8598, 0.9933], ["P", 0.119, 0.0693, 0.9496], ["O", 0.7912, 0.8678, 0.3963], ["O", 0.2141, 0.388, 0.9367], ["O", 0.7189, 0.9107, 0.814], ["O", 0.1991, 0.148, 0.921], ["O", 0.1084, 0.2709, 0.738], ["O", 0.6599, 0.6528, 0.9137], ["O", 0.8448, 0.5388, 0.8518], ["P", 0.5937, 0.6618, 0.7802], ["P", 0.9042, 0.3591, 0.7892], ["P", 0.2613, 0.8706, 0.8724], ["P", 0.5964, 0.9557, 0.5743], ["O", 0.6739, 0.881, 0.9231], ["O", 0.3655, 0.3429, 0.3742], ["O", 0.5238, 0.0539, 0.3988], ["O", 0.6481, 0.8407, 0.5642], ["O", 0.867, 0.1549, 0.453], ["O", 0.0299, 0.3821, 0.8945], ["O", 0.5247, 0.8909, 0.448], ["O", 0.5641, 0.796, 0.8705], ["O", 0.3126, 0.29, 0.4722], ["O", 0.4152, 0.395, 0.8406], ["O", 0.1076, 0.6998, 0.7299], ["O", 0.8326, 0.6621, 0.7263], ["O", 0.4537, 0.2136, 0.5765], ["O", 0.5128, 0.2314, 0.5078], ["P", 0.8006, 0.1323, 0.7643], ["P", 0.9205, 0.0443, 0.4805], ["P", 0.6937, 0.7907, 0.8953], ["O", 0.5081, 0.1277, 0.6523], ["P", 0.7505, 0.523, 0.8257], ["P", 0.9097, 0.3381, 0.9154], ["O", 0.9835, 0.7635, 0.4146]]}, "structure_after_r2scan": {"lattice_angstrom": [[10.99, 0.0, 0.0], [0.0, 10.99, 0.0], [0.0, 0.0, 37.644]], "sites_fractional": [["Si", 0.0485, 0.0471, 0.3624], ["Si", 0.2102, 0.2842, 0.3736], ["Si", 0.9696, 0.4853, 0.3653], ["Si", 0.2788, 0.7748, 0.3658], ["Si", 0.4719, 0.9905, 0.363], ["Si", 0.7835, 0.2674, 0.3643], ["Si", 0.4576, 0.4389, 0.3653], ["Si", 0.7287, 0.7572, 0.3699], ["Ge", 0.1121, 0.385, 0.3265], ["Si", 0.3863, 0.116, 0.3212], ["Ge", 0.1249, 0.8724, 0.3319], ["Si", 0.3771, 0.6165, 0.3332], ["Ge", 0.6232, 0.3633, 0.331], ["Si", 0.8911, 0.1342, 0.3277], ["Ge", 0.6184, 0.8782, 0.3287], ["Si", 0.8656, 0.6372, 0.3333], ["Si", 0.0021, 0.2528, 0.2895], ["Ge", 0.2447, 0.9954, 0.2911], ["Si", 0.9966, 0.7496, 0.2941], ["Ge", 0.2521, 0.5058, 0.2923], ["Si", 0.5041, 0.2516, 0.2904], ["Ge", 0.7553, 0.0041, 0.2932], ["Si", 0.4965, 0.7437, 0.2932], ["Ge", 0.7483, 0.5032, 0.2942], ["Si", 0.1236, 0.1264, 0.2555], ["Si", 0.3764, 0.3736, 0.2555], ["Si", 0.1236, 0.6264, 0.2555], ["Si", 0.3764, 0.8736, 0.2555], ["Si", 0.6236, 0.1264, 0.2555], ["Si", 0.8764, 0.3736, 0.2555], ["Si", 0.6236, 0.6264, 0.2555], ["Si", 0.8764, 0.8736, 0.2555], ["Si", 0.9986, 0.0014, 0.2198], ["Si", 0.2514, 0.2486, 0.2198], ["Si", 0.9986, 0.5014, 0.2198], ["Si", 0.2514, 0.7486, 0.2198], ["Si", 0.4986, 0.0014, 0.2198], ["Si", 0.7514, 0.2486, 0.2198], ["Si", 0.4986, 0.5014, 0.2198], ["Si", 0.7514, 0.7486, 0.2198], ["Ge", 0.1236, 0.3736, 0.1833], ["Si", 0.3764, 0.1264, 0.1833], ["Ge", 0.1236, 0.8736, 0.1833], ["Si", 0.3764, 0.6264, 0.1833], ["Ge", 0.6236, 0.3736, 0.1833], ["Si", 0.8764, 0.1264, 0.1833], ["Ge", 0.6236, 0.8736, 0.1833], ["Si", 0.8764, 0.6264, 0.1833], ["Si", 0.9986, 0.2486, 0.146], ["Ge", 0.2514, 0.0014, 0.146], ["Si", 0.9986, 0.7486, 0.146], ["Ge", 0.2514, 0.5014, 0.146], ["Si", 0.4986, 0.2486, 0.146], ["Ge", 0.7514, 0.0014, 0.146], ["Si", 0.4986, 0.7486, 0.146], ["Ge", 0.7514, 0.5014, 0.146], ["Si", 0.1236, 0.1264, 0.1095], ["Si", 0.3764, 0.3736, 0.1095], ["Si", 0.1236, 0.6264, 0.1095], ["Si", 0.3764, 0.8736, 0.1095], ["Si", 0.6236, 0.1264, 0.1095], ["Si", 0.8764, 0.3736, 0.1095], ["Si", 0.6236, 0.6264, 0.1095], ["Si", 0.8764, 0.8736, 0.1095], ["Si", 0.9988, 0.0006, 0.0728], ["Si", 0.2463, 0.2494, 0.0713], ["Si", 0.0047, 0.5012, 0.0714], ["Si", 0.2514, 0.7458, 0.0744], ["Si", 0.4963, 0.0064, 0.0738], ["Si", 0.7535, 0.2444, 0.0743], ["Si", 0.5009, 0.5002, 0.0761], ["Si", 0.7538, 0.7454, 0.0748], ["Ge", 0.1141, 0.3668, 0.0314], ["Si", 0.3746, 0.128, 0.0344], ["Ge", 0.113, 0.8572, 0.0382], ["Si", 0.386, 0.6266, 0.04], ["Ge", 0.6144, 0.3644, 0.0415], ["Si", 0.8854, 0.1368, 0.0358], ["Ge", 0.6246, 0.8727, 0.0418], ["Si", 0.8828, 0.6343, 0.036], ["Si", 0.9752, 0.2626, 0.9899], ["Ge", 0.2678, 0.9641, 0.0041], ["Si", 0.9071, 0.7547, 0.9843], ["Ge", 0.2759, 0.487, 0.0044], ["Si", 0.4795, 0.2776, 0.9993], ["Ge", 0.7607, 0.9921, 0.0067], ["Si", 0.4875, 0.7705, 0.0049], ["Ge", 0.7626, 0.4739, 0.0089], ["O", 0.35, 0.8329, 0.8382], ["P", 0.4388, 0.1562, 0.5395], ["O", 0.5667, 0.2297, 0.9666], ["O", 0.0534, 0.1116, 0.8605], ["P", 0.3007, 0.6607, 0.4351], ["O", 0.8812, 0.8958, 0.9908], ["P", 0.2365, 0.3529, 0.8385], ["O", 0.18, 0.8563, 0.7363], ["O", 0.1122, 0.0076, 0.7966], ["P", 0.4059, 0.1872, 0.479], ["O", 0.8496, 0.3464, 0.998], ["P", 0.1302, 0.4585, 0.4295], ["O", 0.9757, 0.8686, 0.7083], ["O", 0.8676, 0.0243, 0.7394], ["O", 0.9738, 0.0025, 0.3973], ["O", 0.5248, 0.4718, 0.4031], ["P", 0.5452, 0.0079, 0.4368], ["O", 0.4126, 0.9404, 0.6013], ["O", 0.5626, 0.7236, 0.9694], ["P", 0.7187, 0.7482, 0.7113], ["O", 0.9197, 0.9121, 0.8285], ["P", 0.1731, 0.124, 0.8758], ["O", 0.2215, 0.6053, 0.9719], ["O", 0.435, 0.6654, 0.4187], ["O", 0.2597, 0.5252, 0.4236], ["P", 0.0877, 0.3564, 0.7363], ["P", 0.7473, 0.1911, 0.4411], ["P", 0.5003, 0.0055, 0.6306], ["O", 0.8486, 0.2521, 0.8865], ["O", 0.244, 0.6826, 0.7818], ["O", 0.4885, 0.0199, 0.541], ["O", 0.4739, 0.0637, 0.9287], ["O", 0.2551, 0.2346, 0.8619], ["O", 0.6859, 0.6391, 0.7985], ["O", 0.4393, 0.0599, 0.461], ["P", 0.4547, 0.7395, 0.8344], ["O", 0.892, 0.9111, 0.4515], ["O", 0.7522, 0.4333, 0.7812], ["O", 0.4071, 0.7969, 0.7036], ["O", 0.5436, 0.8956, 0.655], ["O", 0.0326, 0.7339, 0.96], ["P", 0.1382, 0.4459, 0.9042], ["O", 0.6958, 0.1427, 0.9189], ["O", 0.2578, 0.802, 0.8999], ["O", 0.7914, 0.7091, 0.9593], ["O", 0.8659, 0.0276, 0.5088], ["O", 0.485, 0.4687, 0.8848], ["P", 0.5859, 0.1062, 0.9449], ["O", 0.8124, 0.2407, 0.7535], ["O", 0.785, 0.7444, 0.8672], ["O", 0.0692, 0.047, 0.4707], ["O", 0.0949, 0.1593, 0.9794], ["P", 0.0524, 0.906, 0.8135], ["O", 0.6174, 0.7122, 0.6843], ["O", 0.2646, 0.0122, 0.8677], ["O", 0.1605, 0.3459, 0.8074], ["O", 0.6473, 0.7805, 0.748], ["O", 0.1647, 0.1403, 0.3719], ["P", 0.9219, 0.8787, 0.413], ["P", 0.4853, 0.7732, 0.6726], ["O", 0.6059, 0.0094, 0.6004], ["P", 0.8735, 0.9654, 0.7008], ["O", 0.405, 0.6065, 0.8346], ["P", 0.0996, 0.7985, 0.7042], ["O", 0.082, 0.4565, 0.4649], ["O", 0.5186, 0.5838, 0.7532], ["O", 0.1475, 0.7825, 0.669], ["O", 0.2159, 0.9858, 0.9597], ["P", 0.4665, 0.477, 0.847], ["O", 0.6397, 0.2215, 0.856], ["O", 0.3885, 0.3847, 0.9862], ["O", 0.662, 0.0746, 0.4496], ["O", 0.8166, 0.447, 0.9231], ["O", 0.6231, 0.5888, 0.4551], ["O", 0.7015, 0.3051, 0.455], ["O", 0.5005, 0.7666, 0.7963], ["O", 0.8846, 0.047, 0.6711], ["O", 0.6519, 0.0214, 0.9715], ["O", 0.7553, 0.8812, 0.6993], ["O", 0.6364, 0.6622, 0.39], ["O", 0.04, 0.7901, 0.7878], ["O", 0.157, 0.3317, 0.4115], ["O", 0.6638, 0.5245, 0.9709], ["P", 0.7324, 0.173, 0.8794], ["O", 0.9086, 0.3004, 0.8139], ["P", 0.1485, 0.7445, 0.7625], ["O", 0.1235, 0.8466, 0.8467], ["O", 0.3238, 0.145, 0.5123], ["P", 0.5627, 0.5963, 0.4213], ["O", 0.105, 0.5827, 0.9145], ["O", 0.745, 0.1862, 0.3985], ["O", 0.8185, 0.085, 0.7993], ["O", 0.0018, 0.0095, 0.9334], ["O", 0.9509, 0.2686, 0.9449], ["O", 0.2345, 0.738, 0.4057], ["O", 0.2841, 0.6954, 0.4716], ["P", 0.7937, 0.9838, 0.8281], ["O", 0.0482, 0.5243, 0.4002], ["P", 0.6672, 0.6482, 0.9531], ["O", 0.3734, 0.887, 0.3725], ["O", 0.7975, 0.0527, 0.8648], ["P", 0.0908, 0.6043, 0.9568], ["O", 0.2024, 0.458, 0.8665], ["O", 0.8707, 0.3808, 0.3766], ["O", 0.5736, 0.459, 0.8201], ["O", 0.6444, 0.079, 0.7519], ["O", 0.0095, 0.5135, 0.9734], ["O", 0.959, 0.4123, 0.7552], ["O", 0.3848, 0.8616, 0.9911], ["P", 0.1099, 0.0686, 0.9476], ["O", 0.7908, 0.864, 0.3944], ["O", 0.2083, 0.3849, 0.9316], ["O", 0.6869, 0.9113, 0.8208], ["O", 0.1821, 0.1448, 0.9166], ["O", 0.0757, 0.2245, 0.7341], ["O", 0.6461, 0.6466, 0.913], ["O", 0.7862, 0.5057, 0.8461], ["P", 0.5829, 0.6805, 0.771], ["P", 0.8678, 0.3418, 0.7796], ["P", 0.2463, 0.8699, 0.8673], ["P", 0.524, 0.9309, 0.5726], ["O", 0.651, 0.8781, 0.9096], ["O", 0.355, 0.3278, 0.3706], ["O", 0.5154, 0.0648, 0.3987], ["O", 0.5647, 0.8136, 0.5606], ["O", 0.8751, 0.1443, 0.4503], ["O", 0.0159, 0.3859, 0.8923], ["O", 0.5515, 0.8764, 0.4362], ["O", 0.5485, 0.7475, 0.8628], ["O", 0.3669, 0.2802, 0.4545], ["O", 0.373, 0.3867, 0.8293], ["O", 0.078, 0.6801, 0.7302], ["O", 0.8153, 0.6605, 0.7162], ["O", 0.4285, 0.2184, 0.573], ["O", 0.5163, 0.2124, 0.5066], ["P", 0.77, 0.1053, 0.76], ["P", 0.9383, 0.0343, 0.4765], ["P", 0.6779, 0.7707, 0.8883], ["O", 0.4635, 0.1125, 0.6498], ["P", 0.7108, 0.5072, 0.815], ["P", 0.8966, 0.3467, 0.9147], ["O", 0.9953, 0.7728, 0.403]]}, "definitions": "The barrier for holes is the channel's valence edge less the insulator's, and that for electrons is the insulator's conduction edge less the channel's. By our own rule, the glass's valence edge passes over one filled level for every 20 anions, which in oxides usually puts it 0.2 to 0.7 eV under the highest, and with nitrogen can put it further. Its conduction edge passes over up to as many empty levels that are spread over fewer than ten atoms.", "notes_on_the_results": {"why_null": "Most of this design's stacks have no gap, so charge can cross their interfaces and pin the line-up. The mean barriers are left null, as are those of each stack with no gap."}, "run_times": ["r²SCAN and HSE06 on the channel's crystal in our DFT code (8 atoms): 120 s on 16 vCPUs (Intel Xeon).", "melt, quench and vibrations of the glass with PET-MAD, 6 runs (112 atoms): 2,227 to 4,585 s each on 4 vCPUs (AMD EPYC).", "r²SCAN relaxation of the glass in our DFT code, 6 runs (112 atoms): 419 to 1,302 s each on 16 vCPUs (AMD EPYC, Intel Xeon).", "levels of the glass in our DFT code, once with HSE06 and twice with dielectric-dependent PBE0, 6 runs (112 atoms): 231 to 445 s each on 16 vCPUs (AMD EPYC, Intel Xeon).", "melt and quench of the insulator on the channel with PET-MAD, 10 runs (230 atoms): 1,054 to 1,429 s each on 16 vCPUs (AMD EPYC, Intel Xeon).", "r²SCAN relaxation of the stack in our DFT code, 10 runs (230 atoms): 230 to 371 s each on 16 vCPUs (AMD EPYC, Intel Xeon)."]}